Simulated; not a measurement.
{"material": "amorphous SiO₂/largely crystalline HfO₂ with an oxide layer of 50% Dy and 50% Li", "family": "dipole layers between amorphous silica and largely crystalline hafnia", "design": {"dopant": "Li", "codopant": "Dy", "share": 50}, "added_cations_1e14_per_cm2": {"Dy": 3.63, "Li": 3.63}, "method": "Learned potentials made this structure. NEP89 quenched the two films, and PET-MAD relaxed them, and then, with every mass set to 25 u, melted the middle of the stack at 5000 K, held it at 3200 K for 4.5 ps, cooled it to 1400 K in 9 ps and then to 100 K, and relaxed it. r²SCAN in our DFT code at 500 eV (PAW, Γ point, dipole correction) then relaxed it for up to 12 steps, towards 0.12 eV/Å. Atoms tagged 0 stayed where the potentials put them, and those tagged 2 moved as one body. The undoped stacks' and crystalline oxides' values were calculated beforehand in our DFT code, with the same PAW files. A threshold shift is the vacuum step of a blank, which is the same stack with a layer of HfO₂, less this stack's. The learned potential is poor for open 4f shells, so it melted Y in place of Dy, and only the DFT relaxation tells the two apart. There Dy is trivalent, with its 4f electrons held in the core, so their levels are left out of the gap.", "check_against_measurements": "This method missed its check: for six elements, differences between mean shifts were 0.32 V off, where 0.25 was allowed and predicting no change gives 0.44. That supports a large change's direction, and not its size. The other quantities are unchecked. Measured with Dy alone, in other stacks: about −0.25 V from a 1 nm cap, of which an unknown share reached the interface (Van Elshocht et al., Journal of Vacuum Science and Technology B 27, 209, 2009). No measured shift was compared for Li.", "limits": "There is no silicon channel, gate metal or fixed charge, and the layer was put at the interface by hand. The potentials have no explicit long-range electrostatics. PET-MAD's energies favour large dipoles more than r²SCAN's do, so it probably exaggerates differences between layers. The slab's free faces can set its gap. The melt's height is fixed by an assumed volume for each oxide, which the added thickness mostly repeats.", "note": "This is one small glass. Its step scatters from glass to glass by 0.6 to 1.2 V, depending on the layer, so only the mean of many is a prediction. A state's shares are as our DFT code divides it among the atoms, and another division would give other shares.", "caution": "Some of these results are doubtful; see the notes after them.", "zero_of_the_shifts": "The blank only adds HfO₂ to HfO₂, which should shift nothing, yet its vacuum step lies 0.26 ± 0.05 V from that of the stack with no layer, for an unknown cause. So the zero of these shifts is unsure by about that much, and those from the blank were mostly more negative than the measured ones.", "threshold_shift_of_all_cells_V": {"mean": -0.614, "standard_error": 0.071, "cells": 128, "mean_from_the_stack_with_no_layer": -0.349}, "r2SCAN": {"vacuum_step_hafnia_less_silica_eV": -0.341, "slab_gap_eV": 4.271, "highest_filled_state_shares": {"O": 0.95, "Si": 0.0, "Hf": 0.05, "Dy": 0.0, "Li": 0.0}, "lowest_empty_state_shares": {"O": 0.66, "Si": 0.17, "Hf": 0.05, "Dy": 0.07, "Li": 0.05}, "threshold_shift_V": -1.339, "largest_force_left_eV_per_angstrom": 0.066, "dopants": {"Dy": {"effective_coordination_number": 5.19, "oxygen_bond_angstrom": 2.244, "share_of_its_oxygens_on_Si": 0.6, "share_of_its_oxygens_on_Hf": 0.7}, "Li": {"effective_coordination_number": 3.44, "oxygen_bond_angstrom": 2.056, "share_of_its_oxygens_on_Si": 0.64, "share_of_its_oxygens_on_Hf": 0.57}}, "Si_O_Si_bridges": 39, "oxygens_on_one_Si": 18, "O_O_bonds": 0}, "structure_from_the_learned_potentials": {"cell_angstrom": [10.5, 10.5, 28.0], "elements": "O O Si O O Si O Si Si O O O Si O O O O O O O O O O Si O O O O O Si Si O Si Si O O O O Si O O O O Si Si O Si Si Si O O Si Si O Si O O O Si O O O Si O Si O O Si O O O Si O O Hf O O O Hf O Hf O O O O O O Hf O O Hf O O O O O Hf O Hf O Hf O Hf O Hf Hf O Hf Hf Hf O Hf O O Hf O O Hf O Hf O Hf O O O O O O O O Hf Hf O Hf O O O O Hf O Hf O O O Dy O O O O O O Dy Li O O Li Dy Dy Li Li", "tags": "1011100100000111101111000110011001011110001000101000001011010010000110101212212112111221121111211222112222122221212121221122122111121112222112121111111111111111", "positions_angstrom": [[7.316, 8.917, 11.423], [4.267, 9.809, 8.747], [1.754, 2.438, 10.348], [2.768, 9.478, 12.948], [8.366, 1.528, 11.753], [1.011, 0.326, 6.7], [6.202, 9.382, 6.827], [8.006, 1.198, 13.412], [4.406, 6.244, 7.169], [1.91, 1.123, 5.599], [3.037, 5.492, 7.56], [6.726, 3.792, 5.139], [10.164, 8.204, 6.587], [1.027, 6.381, 10.006], [5.82, 9.464, 16.917], [2.075, 3.137, 11.761], [0.27, 1.754, 10.481], [7.624, 4.59, 7.557], [2.309, 9.129, 10.365], [7.988, 10.168, 13.894], [5.476, 4.814, 12.612], [2.772, 1.221, 9.971], [8.337, 10.475, 7.818], [10.288, 6.881, 9.129], [7.386, 8.302, 8.866], [1.847, 3.735, 9.308], [6.56, 1.957, 13.385], [5.408, 3.419, 7.421], [9.9, 5.67, 8.123], [3.185, 8.632, 11.664], [5.949, 8.11, 11.704], [10.489, 1.35, 7.406], [3.357, 1.663, 6.125], [8.65, 5.824, 13.35], [8.288, 2.269, 6.486], [7.972, 5.203, 11.993], [4.712, 8.999, 11.21], [2.15, 5.661, 14.037], [8.315, 8.72, 10.178], [9.252, 4.658, 5.635], [2.946, 2.609, 7.406], [0.332, 9.541, 5.974], [0.667, 0.135, 13.978], [2.288, 4.052, 7.735], [7.985, 3.82, 6.167], [8.599, 2.178, 9.121], [9.242, 1.249, 10.417], [4.647, 9.438, 7.206], [2.789, 10.236, 9.279], [0.233, 6.815, 5.952], [1.908, 10.267, 7.924], [6.268, 4.406, 8.41], [8.918, 1.454, 7.724], [4.84, 5.424, 5.803], [0.678, 6.258, 14.491], [10.433, 8.205, 8.202], [8.44, 7.343, 13.754], [6.411, 4.15, 10.065], [7.622, 9.087, 7.481], [9.246, 7.405, 10.304], [4.16, 0.255, 6.353], [5.475, 5.844, 8.377], [9.222, 7.725, 17.884], [4.175, 7.852, 6.959], [10.364, 5.351, 6.591], [8.543, 8.26, 6.428], [1.026, 4.237, 6.734], [6.446, 5.231, 11.384], [6.073, 6.706, 10.885], [4.233, 2.712, 5.209], [9.179, 10.128, 10.183], [5.255, 3.833, 5.824], [5.733, 6.664, 15.589], [6.644, 0.764, 22.8], [4.184, 0.211, 17.254], [6.647, 4.264, 22.81], [1.393, 0.762, 22.801], [0.82, 10.366, 16.611], [2.688, 9.504, 22.432], [0.266, 7.916, 18.551], [2.336, 4.292, 15.776], [9.414, 2.512, 21.041], [2.048, 3.513, 17.6], [8.239, 8.054, 19.13], [4.629, 2.232, 17.255], [9.086, 7.764, 22.853], [6.692, 6.01, 20.849], [0.174, 1.423, 15.382], [0.313, 5.24, 15.724], [6.689, 9.514, 20.843], [1.613, 5.338, 18.757], [8.154, 4.87, 14.602], [3.042, 8.999, 17.709], [5.467, 0.681, 19.132], [6.693, 2.52, 20.847], [4.162, 4.545, 15.024], [9.512, 2.365, 18.795], [1.441, 6.008, 20.849], [2.691, 2.508, 22.434], [6.645, 7.765, 22.802], [6.458, 2.548, 18.323], [0.036, 4.201, 19.239], [7.94, 9.51, 22.427], [4.161, 9.506, 21.041], [0.027, 0.762, 21.327], [7.941, 2.51, 22.431], [3.184, 7.03, 12.061], [7.941, 6.011, 22.434], [2.69, 6.006, 22.436], [0.026, 7.761, 21.328], [3.834, 7.758, 22.859], [2.11, 9.409, 14.831], [3.839, 4.256, 22.861], [0.637, 7.836, 14.67], [5.275, 7.758, 21.331], [3.41, 0.267, 15.474], [4.163, 6.008, 21.048], [6.838, 9.468, 18.76], [1.393, 7.758, 22.804], [0.03, 4.261, 21.331], [1.594, 2.674, 14.852], [1.354, 9.811, 18.47], [9.085, 0.758, 22.852], [9.412, 9.512, 21.035], [2.7, 5.956, 17.186], [3.833, 0.753, 22.854], [1.443, 2.518, 20.848], [2.743, 0.849, 18.644], [8.08, 3.833, 18.597], [0.075, 0.723, 19.244], [4.311, 6.489, 14.092], [5.28, 4.26, 21.335], [9.897, 2.761, 16.868], [3.417, 2.762, 18.919], [2.88, 4.436, 19.788], [4.166, 2.51, 21.047], [1.439, 9.509, 20.845], [9.089, 4.259, 22.855], [5.275, 0.758, 21.329], [7.948, 1.075, 18.502], [8.769, 4.422, 16.568], [1.396, 4.261, 22.809], [5.237, 3.857, 19.192], [9.413, 6.011, 21.045], [4.426, 7.342, 17.278], [10.315, 5.707, 13.143], [5.708, 7.81, 13.271], [3.423, 7.834, 15.173], [9.069, 2.009, 14.324], [8.964, 6.14, 17.56], [8.648, 8.631, 16.678], [1.737, 5.367, 11.664], [9.716, 9.01, 13.833], [7.027, 3.344, 16.457], [5.481, 7.994, 19.14], [6.572, 2.345, 11.505], [6.117, 3.702, 14.563], [7.087, 8.477, 15.074], [1.982, 1.719, 13.188], [7.941, 5.813, 19.379]]}, "structure_after_r2SCAN": {"cell_angstrom": [10.5, 10.5, 28.0], "elements": "O O Si O O Si O Si Si O O O Si O O O O O O O O O O Si O O O O O Si Si O Si Si O O O O Si O O O O Si Si O Si Si Si O O Si Si O Si O O O Si O O O Si O Si O O Si O O O Si O O Hf O O O Hf O Hf O O O O O O Hf O O Hf O O O O O Hf O Hf O Hf O Hf O Hf Hf O Hf Hf Hf O Hf O O Hf O O Hf O Hf O Hf O O O O O O O O Hf Hf O Hf O O O O Hf O Hf O O O Dy O O O O O O Dy Li O O Li Dy Dy Li Li", "tags": "1011100100000111101111000110011001011110001000101000001011010010000110101212212112111221121111211222112222122221212121221122122111121112222112121111111111111111", "positions_angstrom": [[7.287, 8.951, 11.376], [4.267, 9.809, 8.747], [1.768, 2.421, 10.35], [2.655, 9.454, 12.9], [8.325, 1.499, 11.68], [1.011, 0.326, 6.7], [6.202, 9.382, 6.827], [7.9, 1.183, 13.31], [4.406, 6.244, 7.169], [1.91, 1.123, 5.599], [3.037, 5.492, 7.56], [6.726, 3.792, 5.139], [10.164, 8.204, 6.587], [1.035, 6.379, 9.976], [5.693, 9.412, 16.674], [2.131, 3.11, 11.747], [0.274, 1.762, 10.464], [7.624, 4.59, 7.557], [2.275, 9.097, 10.318], [7.877, 10.166, 13.824], [5.42, 4.882, 12.513], [2.778, 1.205, 9.959], [8.337, 10.475, 7.818], [10.288, 6.881, 9.129], [7.386, 8.302, 8.866], [1.853, 3.724, 9.304], [6.456, 1.938, 13.212], [5.408, 3.419, 7.421], [9.9, 5.67, 8.123], [3.136, 8.624, 11.641], [5.914, 8.141, 11.631], [10.489, 1.35, 7.406], [3.357, 1.663, 6.125], [8.614, 5.843, 13.256], [8.288, 2.269, 6.486], [7.94, 5.259, 11.883], [4.662, 9.04, 11.2], [2.094, 5.649, 13.931], [8.322, 8.723, 10.171], [9.252, 4.658, 5.635], [2.946, 2.609, 7.406], [0.332, 9.541, 5.974], [0.547, 0.022, 13.865], [2.288, 4.052, 7.735], [7.985, 3.82, 6.167], [8.599, 2.178, 9.121], [9.257, 1.234, 10.398], [4.647, 9.438, 7.206], [2.783, 10.22, 9.278], [0.233, 6.815, 5.952], [1.908, 10.267, 7.924], [6.268, 4.406, 8.41], [8.918, 1.454, 7.724], [4.84, 5.424, 5.803], [0.623, 6.214, 14.418], [10.433, 8.205, 8.202], [8.422, 7.358, 13.689], [6.382, 4.142, 10.045], [7.622, 9.087, 7.481], [9.241, 7.401, 10.295], [4.16, 0.255, 6.353], [5.475, 5.844, 8.377], [9.083, 7.703, 17.84], [4.175, 7.852, 6.959], [10.364, 5.351, 6.591], [8.543, 8.26, 6.428], [1.026, 4.237, 6.734], [6.412, 5.286, 11.31], [6.04, 6.752, 10.781], [4.233, 2.712, 5.209], [9.213, 10.113, 10.158], [5.255, 3.833, 5.824], [5.681, 6.578, 15.446], [6.578, 0.724, 22.562], [4.117, 0.188, 17.036], [6.582, 4.224, 22.572], [1.327, 0.722, 22.563], [0.699, 10.359, 16.454], [2.623, 9.464, 22.194], [0.142, 7.916, 18.416], [2.29, 4.199, 15.596], [9.349, 2.472, 20.803], [1.98, 3.444, 17.41], [8.123, 7.875, 19.125], [4.554, 2.199, 17.036], [9.02, 7.724, 22.615], [6.627, 5.97, 20.61], [0.089, 1.397, 15.186], [0.259, 5.145, 15.602], [6.623, 9.474, 20.605], [1.547, 5.284, 18.546], [8.091, 4.858, 14.458], [2.865, 8.982, 17.297], [5.424, 0.618, 18.875], [6.628, 2.48, 20.608], [4.102, 4.467, 14.833], [9.433, 2.326, 18.587], [1.375, 5.968, 20.61], [2.625, 2.468, 22.196], [6.579, 7.725, 22.564], [6.39, 2.511, 18.114], [-0.045, 4.182, 18.995], [7.875, 9.47, 22.189], [4.095, 9.466, 20.803], [-0.039, 0.722, 21.089], [7.876, 2.47, 22.193], [3.178, 7.009, 11.974], [7.876, 5.971, 22.196], [2.624, 5.966, 22.198], [-0.04, 7.721, 21.09], [3.769, 7.718, 22.621], [2.025, 9.349, 14.837], [3.773, 4.216, 22.622], [0.557, 7.777, 14.668], [5.21, 7.718, 21.093], [3.296, 0.325, 15.269], [4.098, 5.968, 20.81], [6.812, 9.391, 18.504], [1.327, 7.718, 22.566], [-0.036, 4.221, 21.093], [1.535, 2.615, 14.656], [1.28, 9.79, 18.295], [9.02, 0.718, 22.614], [9.347, 9.472, 20.797], [2.644, 5.895, 16.977], [3.768, 0.713, 22.616], [1.378, 2.478, 20.609], [2.71, 0.763, 18.478], [8.008, 3.824, 18.397], [0.015, 0.702, 19.014], [4.278, 6.426, 13.948], [5.214, 4.22, 21.097], [9.834, 2.722, 16.676], [3.344, 2.713, 18.725], [2.805, 4.384, 19.584], [4.1, 2.471, 20.809], [1.374, 9.469, 20.607], [9.023, 4.219, 22.616], [5.209, 0.718, 21.091], [7.887, 1.055, 18.288], [8.72, 4.394, 16.412], [1.331, 4.221, 22.571], [5.155, 3.813, 18.965], [9.348, 5.971, 20.806], [4.33, 7.314, 17.062], [10.273, 5.7, 13.046], [5.691, 7.783, 13.18], [3.405, 7.816, 14.974], [8.961, 2.018, 14.19], [8.87, 6.189, 17.288], [8.337, 8.762, 16.836], [1.734, 5.327, 11.625], [9.682, 9.022, 13.683], [6.994, 3.275, 16.267], [5.391, 7.978, 18.887], [6.559, 2.332, 11.341], [6.067, 3.681, 14.421], [6.992, 8.458, 14.97], [2.195, 1.51, 13.202], [7.864, 5.776, 19.194]]}, "notes_on_the_results": {"known_limit": "Where our DFT code holds a lanthanide's 4f shell in the core, it uses pslibrary's PAW files with an added f projector. That projector was set by agreement with VASP, so a repeat in VASP isn't wholly independent. "}, "run_times": ["melt and quench of 2 cells with the learned potential PET-MAD, 64 runs (160 atoms): 2,082 to 7,195 s each on 4 vCPUs (AMD EPYC, Intel Xeon).", "r²SCAN relaxation in our DFT code, 128 runs (160 atoms): 103 to 866 s each on 16 vCPUs (AMD EPYC, Intel Xeon).", "HSE06 single point in our DFT code, 4 runs (160 atoms): 633 to 886 s each on 16 vCPUs (AMD EPYC, Intel Xeon)."]}